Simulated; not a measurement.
{"formula": "Sr4Pt2Zn3", "space_group": "C2/m", "property": "relaxed structure and formation energy", "method": {"name": "r²SCAN", "program": "our DFT code", "known_error": "On alloys and other crystals with few anions or none in our tests, it missed measured formation enthalpies by 0.05 eV per atom and volumes by 1.5% on average. Its competing phases and elements may have used any of our builds. Put on one zero, their energies agreed within 0.13 meV per atom in nine of ten, but about one magnetic run in fifty ended in another state."}, "notes": ["A learned potential took the relaxation's first steps, and DFT finished it. No distortion of lower symmetry was looked for, except any that an order of spins or orbitals brings, so the crystal may be unstable against one.", "The values with spin–orbit coupling rest on a further run, with no atom moved. All the others leave it out. In our tests on six compounds, our DFT code and VASP differed by 0.01 eV per atom on average in the coupling's effect on the formation energy.", "The hull is built from a list of measured and predicted phases of these elements, in the same method. Most of those were relaxed by a learned potential and then loosely by DFT, which in a few left the potential's cell as it was.", "In our tests the cohesive energies of 22 transition metals missed by 0.4 eV per atom on average, and a compound carries its elements' errors in proportion.", "The states at the Fermi level are averaged over about 0.1 eV.", "A label such as Sr1 counts that element's sites, in the structure's order.", "The formation energy is relative to fcc Sr (ferromagnetic in r²SCAN, unlike the real metal; the moments lower that metal by about 8 meV per Sr atom), fcc Pt and hcp Zn.", "Our list of phases has no other structure of this formula, so none was compared."], "structure": {"cell": {"a": 16.507, "b": 4.169, "c": 7.537, "beta": 108.95}, "sites": [["Sr", "4i", 0.2332, 0, 0.1917], ["Sr", "4i", 0.4275, 0, 0.6335], ["Pt", "4i", 0.4046, 0, 0.0434], ["Zn", "2a", 0, 0, 0], ["Zn", "4i", 0.0966, 0, 0.7578]], "relaxed_in": "r²SCAN", "before_relaxation": {"source": "a calculated one from the Alexandria database", "space_group": "C2/m", "cell": {"a": 16.687, "b": 4.209, "c": 7.536, "beta": 108.9}, "sites": [["Sr", "4i", 0.2332, 0, 0.1938], ["Sr", "4i", 0.429, 0, 0.6392], ["Pt", "4i", 0.4012, 0, 0.0436], ["Zn", "2a", 0, 0, 0], ["Zn", "4i", 0.0975, 0, 0.7499]]}}, "values": {"formation_energy_eV_per_atom": -0.537, "energy_above_hull_meV_per_atom": 60, "cohesive_energy_eV_per_atom": 3.09, "band_gap_eV": 0.0, "states_at_fermi_level_per_eV_per_atom": 0.54, "unenhanced_sommerfeld_coefficient_mJ_per_K2_per_mol_of_atoms": 1.26, "density_g_per_cm3": 6.34, "volume_Å3_per_atom": 27.26, "magnetic_order": "none", "formation_energy_with_spin_orbit_eV_per_atom": -0.52, "band_gap_with_spin_orbit_eV": 0.0, "states_at_fermi_level_with_spin_orbit_per_eV_per_atom": 0.52, "dimensions_of_bonding": 3, "is_polar": false, "nearest_neighbours_Å": {"Pt–Zn": 2.57, "Sr–Pt": 3.04}, "neighbours": {"Sr1": "3 Pt (2 at 3.17 and 1 at 3.36 Å), 4 Zn (1 at 3.32, 2 at 3.42 and 1 at 3.65 Å) and 5 Sr (2 at 3.75, 1 at 3.80 and 2 at 3.92 Å)", "Sr2": "2 Pt at 3.04 and 3.23 Å, 6 Zn (4 at 3.36 and 2 at 3.53 Å) and 4 Sr (1 at 3.59, 1 at 3.80 and 2 at 3.92 Å)", "Pt": "4 Zn (2 at 2.57 and 2 at 2.70 Å) and 5 Sr at 3.04 to 3.36 Å", "Zn1": "4 Pt at 2.70 Å, 2 Zn at 2.79 Å and 6 Sr (4 at 3.36 and 2 at 3.65 Å)", "Zn2": "2 Pt at 2.57 Å, 1 Zn at 2.79 Å and 7 Sr at 3.32 to 3.53 Å"}, "shortest_distances_of_other_pairs_Å": {"Pt–Pt": 3.42}, "lowest_mixture_of_other_formulas": [{"formula": "Sr2PtZn", "space_group": "P2_1/m", "share_of_atoms": 0.8, "formation_energy_eV_per_atom": -0.639, "structure_is_by_analogy": true}, {"formula": "SrZn5", "space_group": "Pnma", "share_of_atoms": 0.133, "formation_energy_eV_per_atom": -0.26, "structure_is_from": "the Materials Project"}, {"formula": "SrPtZn", "space_group": "P6_3/mmc", "share_of_atoms": 0.067, "formation_energy_eV_per_atom": -0.778, "structure_is_from": "Alexandria"}], "energy_above_that_mixture_meV_per_atom": 60}, "notes_on_the_results": {"notes": ["No lower state came from starting with parallel spins."]}, "run_times": {"relaxation_and_ground_state": ["The learned potential PET-MAD, first guess at the structure, which DFT may not use (9 atoms): 14 s on 4 vCPUs (AMD EPYC).", "Our DFT code, r²SCAN single point, 2 runs (9 atoms): 18 s (160 k-points, light settings) and 20 s (36 k-points, spin-polarised) on 4 vCPUs (AMD EPYC).", "Our DFT code, r²SCAN single point, 3 runs (9 atoms): from 11 s (160 k-points, spin-polarised, light settings) to 12 s (432 k-points) on 16 vCPUs (AMD EPYC), summing to 35 s.", "Our DFT code, r²SCAN relaxation, 2 runs (9 atoms): 14 s (160 k-points, 6 steps) and 23 s (432 k-points, 5 steps) on 16 vCPUs (AMD EPYC).", "Our DFT code, r²SCAN single point with band energies (9 atoms, 200 k-points, bands at 282 k-points): 13 s on 16 vCPUs (AMD EPYC).", "Our DFT code, r²SCAN single point with density of states (9 atoms, 80 k-points, 640-point k-mesh for the density of states): 13 s on 16 vCPUs (AMD EPYC).", "Our DFT code, r²SCAN+SOC single point with density of states (9 atoms, 80 k-points, 640-point k-mesh for the density of states): 35 s on 16 vCPUs (AMD EPYC).", "Together these used 39 vCPU-minutes."]}}